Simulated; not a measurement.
{"formula": "CoAu3(NH3)6(CN)6·2H2O", "space_group": "P-1", "property": "Bader charges", "method": {"name": "r²SCAN+rVV10, with Bader's analysis of the density", "program": "our DFT code", "known_error": "In our tests on over 100 crystals, our DFT code's and VASP's mean charges of an element differed by 0.01 e in the median, and by about 0.3 e at most, in perchlorates, where our DFT code's match a calculation with all the electrons."}, "notes": ["Sites are numbered by element in the order of the structure's list, and are given only where an element's atoms differ by 0.05 e or more.", "A Bader charge is not an oxidation state: in a salt it's usually smaller, and in an alloy it also counts how the atoms share the space.", "Our own script averages the atoms' charges, and gives any maximum of the density on a bond between two like atoms of a non-metal or metalloid to those atoms.", "The values leave out spin–orbit coupling.", "The remaining notes are on the crystal's structure and ground state.", "In a crystal of molecules, the gap in r²SCAN+rVV10 was typically 35 to 45% narrower than by G₀W₀ in our tests.", "With spin–orbit coupling a gap in r²SCAN+rVV10 is usually too narrow, so it needn't be nearer the real one than the gap without.", "r²SCAN puts the magnetic metals Cr, Fe and Co too low in energy beside many of their compounds, so this crystal's energy above the hull may be too high."], "caution": "The crystal's structure or ground state is in some doubt; see the notes after the results.", "values": {"mean_charges_e": {"Co": 1.31, "Au": 0.32, "C": 0.86, "O": -1.22, "N": -1.28, "H": 0.47}, "charges_of_unlike_sites_e": {"N1": -1.13, "N2": -1.41, "N3": -1.11, "N4": -1.13, "N5": -1.45, "N6": -1.45, "H1": 0.47, "H2": 0.47, "H3": 0.45, "H4": 0.42, "H5": 0.42, "H6": 0.45, "H7": 0.62, "H8": 0.43, "H9": 0.44, "H10": 0.59, "H11": 0.45}, "mean_basin_volumes_Å3": {"Co": 7.8, "Au": 27.7, "C": 11.7, "O": 16.7, "N": 16.4, "H": 3.0}}, "structure": {"cell": {"a": 6.979, "b": 7.615, "c": 8.922, "alpha": 94.28, "beta": 89.12, "gamma": 104.19}, "sites": [["Co", "1a", 0, 0, 0], ["Au", "1g", 0, 0.5, 0.5], ["Au", "2i", 0.4342, 0.696, 0.4749], ["C", "2i", 0.0651, 0.2811, 0.5692], ["C", "2i", 0.3936, 0.5856, 0.2665], ["C", "2i", 0.4682, 0.8147, 0.6804], ["O", "2i", 0.1507, 0.515, 0.8767], ["N", "2i", 0.0236, 0.1568, 0.1874], ["N", "2i", 0.1044, 0.1561, 0.6163], ["N", "2i", 0.1407, 0.8429, 0.0924], ["N", "2i", 0.2515, 0.1442, 0.9281], ["N", "2i", 0.3594, 0.5203, 0.1448], ["N", "2i", 0.4806, 0.8796, 0.8034], ["H", "2i", 0.0402, 0.9168, 0.7254], ["H", "2i", 0.0501, 0.7191, 0.113], ["H", "2i", 0.0396, 0.7363, 0.8205], ["H", "2i", 0.1674, 0.2123, 0.2169], ["H", "2i", 0.2509, 0.8182, 0.0241], ["H", "2i", 0.2312, 0.1876, 0.8252], ["H", "2i", 0.2308, 0.5204, -0.0328], ["H", "2i", 0.2066, 0.8993, 0.1913], ["H", "2i", 0.3148, 0.2556, -0.0029], ["H", "2i", 0.2441, 0.5211, 0.7952], ["H", "2i", 0.3535, 0.0687, 0.9116]], "relaxed_in": "r²SCAN+rVV10", "starting_structure": "a calculated one from the Materials Cloud three-dimensional crystals database, as copied in the data set Massive Atomic Diversity"}, "ground_state": {"method": "r²SCAN+rVV10", "program": "our DFT code", "energy_above_hull_meV_per_atom": 107, "magnetic_order": "none"}, "notes_on_the_results": {"notes": ["The remaining notes are on the crystal's structure and ground state.", "The crystal's relaxation moved far from the starting structure."]}, "run_times": {"this_property": ["Our DFT code, r²SCAN+rVV10 single point with Bader charges (46 atoms, 90 k-points): 28 s on 16 vCPUs (AMD EPYC)."]}}